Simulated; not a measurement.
{"formula": "NaTlMnCl4", "space_group": "P2_1/m", "property": "Bader charges", "method": {"name": "r²SCAN+U+rVV10 (U = 1.7 eV on Mn), with Bader's analysis of the density", "program": "our DFT code", "known_error": "In our tests on over 100 crystals, our DFT code's and VASP's mean charges of an element differed by 0.01 e in the median, and by about 0.3 e at most, in perchlorates, where our DFT code's match a calculation with all the electrons."}, "notes": ["A Bader charge is not an oxidation state: in a salt it's usually smaller, and in an alloy it also counts how the atoms share the space.", "Our own script averages the atoms' charges, and gives any maximum of the density on a bond between two like atoms of a non-metal or metalloid to those atoms.", "The values leave out spin–orbit coupling.", "The remaining notes are on the crystal's structure and ground state.", "In our tests on five chlorides and bromides, the gap in r²SCAN with a U was up to 1.5 eV too narrow.", "With spin–orbit coupling a gap in r²SCAN+U+rVV10 is usually too narrow, so it needn't be nearer the real one than the gap without.", "r²SCAN+U+rVV10 can choose the wrong magnetic order, or give one to a crystal that really has none."], "values": {"mean_charges_e": {"Na": 0.89, "Tl": 0.78, "Mn": 1.38, "Cl": -0.76}, "mean_basin_volumes_Å3": {"Na": 9.8, "Tl": 31.5, "Mn": 13.2, "Cl": 33.3}}, "structure": {"cell": {"a": 6.756, "b": 6.897, "c": 8.466, "beta": 107.4}, "sites": [["Na", "2e", 0.2168, 0.25, 0.0571], ["Tl", "2e", 0.236, 0.25, 0.5539], ["Mn", "2e", 0.7626, 0.25, 0.174], ["Cl", "2e", 0.5289, 0.25, 0.9068], ["Cl", "2e", 0.574, 0.25, 0.3661], ["Cl", "4f", -0.0071, 0.4942, 0.7813]], "relaxed_in": "r²SCAN+U+rVV10 (U = 1.7 eV on Mn)", "starting_structure": "a calculated one from the Alexandria database"}, "ground_state": {"method": "r²SCAN+U+rVV10", "program": "our DFT code", "energy_above_hull_meV_per_atom": 85, "magnetic_order": "antiferromagnetic"}, "run_times": {"this_property": ["Our DFT code, r²SCAN+U+rVV10 single point with Bader charges (14 atoms, 120 k-points, spin-polarised): 96 s on 16 vCPUs (Intel Xeon)."]}}